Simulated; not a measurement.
{"formula": "ZrAuGa", "space_group": "P-6m2", "property": "electron–phonon coupling and superconductivity", "method": {"name": "Harmonic phonons and their coupling to the electrons by linear response in r²SCAN, without spin–orbit coupling, and then the isotropic Eliashberg equations, with an assumed μ* of 0.13, the conventional value (arXiv:cond-mat/9604124), which we take at the phonons' root mean square energy", "program": "dft", "known_error": "In our tests on 39 superconductors it gave 0.3 to 5.5 times the measured transition temperature, and typically 1.3 times, on 20 its λ was typically 1.5 times the value inferred from experiment, and a few metals that hardly superconduct, or don't, got transitions of up to 12 K."}, "notes": ["The mesh of phonons stands for a supercell 13 Å wide. The electrons' smearing of 0.4 eV, with which the phonons were calculated, can hide a weak charge-density wave. For the sums over the Fermi surface, the phonons and their coupling were interpolated onto a much denser mesh.", "With an eighth of the points on the mesh for the Fermi surface, λ comes out within 1%. The full mesh's density of states is within 3% of the converged one. The phonons' own mesh wasn't refined. At q = (0.5, 0, 0) and q = (0.5, 0, 0.5) in the reciprocal axes of the cell that is given, where a distortion would double the primitive cell, the phonons are merely interpolated, so an instability there could be missed.", "A transition temperature of zero means that none was found down to 0.1 K."], "caution": "Some of these results are doubtful; see the notes after them.", "values": {"electron_phonon_coupling_lambda": 0.32, "lambda_by_the_element_that_moves": {"Zr": 0.1, "Au": 0.14, "Ga": 0.08}, "three_lowest_branches_share_of_lambda_percent": 20, "most_strongly_coupled_share_of_the_zone_that_gives_half_of_lambda_percent": 18, "superconducting_temperature_K": 0.0, "superconducting_temperature_at_other_mu_star_K": {"0.10": 0.12, "0.16": 0}, "superconducting_temperature_anisotropic_K": 0.0, "sommerfeld_coefficient_with_phonon_enhancement_mJ_per_K2_per_mol_of_formula_units": 3.7, "states_of_both_spins_at_fermi_level_per_eV_per_atom": 0.39, "plasma_energy_eV": 2.3, "root_mean_square_fermi_speed_1e6_m_per_s": 0.3, "coupling_weighted_logarithmic_mean_phonon_energy_meV": 13, "coupling_weighted_root_mean_square_phonon_energy_meV": 15, "lambda_times_mean_square_phonon_energy_meV2": 71, "phonon_energy_below_which_half_of_lambda_lies_meV": 12, "highest_phonon_energy_meV": 30}, "structure": {"cell": {"a": 4.344, "c": 6.795}, "sites": [["Zr", "1a", 0, 0, 0], ["Zr", "1b", 0, 0, 0.5], ["Au", "2h", "1/3", "2/3", 0.2119], ["Ga", "2i", "2/3", "1/3", 0.2888]], "relaxed_in": "r²SCAN", "starting_structure": "a calculated one from the Materials Project"}, "ground_state": {"method": "r²SCAN", "program": "dft", "energy_above_hull_meV_per_atom": 0, "magnetic_order": "none"}, "notes_on_the_results": {"notes": ["The density of states is averaged over much less than 0.1 eV, and a mean over that range differs from it.", "The Fermi level lies on a narrow peak, where the density of states is 38% above its mean over about 0.2 eV either way. The smeared phonons don't feel that peak, and scattering would wash it out, so λ may be too high. Spin–orbit coupling is left out, which may matter with Au.", "The remaining notes are on the crystal's structure and ground state.", "Learned potentials relaxed some other structures of this formula and put them higher, and DFT didn't calculate them, so one may still be lower."]}, "run_times": {"this_property": ["r²SCAN single point, 2 runs (6 atoms): 8 s (108 k-points) and 22 s (1,152 k-points) on 4 vCPUs (AMD EPYC).", "r²SCAN relaxation (6 atoms, 486 k-points, 2 steps): 16 s on 4 vCPUs (AMD EPYC).", "r²SCAN DFPT electron–phonon coupling with its ground state, Boltzmann resistivity and Eliashberg equations (6 atoms, 486 k-points, 18-point q-mesh, 9,216-point fine k- and q-mesh): 20 min on 60 vCPUs (Intel Xeon).", "Together these used 20 vCPU-hours."]}}